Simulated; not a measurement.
{"material": "amorphous Hf₀.₅La₀.₅O₁.₂₇N₀.₃₂ on In₂AsP", "family": "amorphous insulators on silicon, germanium and other cubic channels", "design": {"channel": "In2AsP", "host": "La", "guest": "Hf", "share": 0.5, "nitrogen": 0.2}, "what": "one periodic stack of amorphous Hf₀.₅La₀.₅O₁.₂₇N₀.₃₂ and In₂AsP(001), with two interfaces", "formula": "Hf27In48La27As20N19O78P20", "method": "A stack is periodic, with two abrupt interfaces on In₂AsP(001), and has no native oxide, interlayer, hydrogen or fixed charge. Both of the channel's faces end in In. The insulator has just enough extra anions to take the electrons of the faces' cut bonds. The channel is an unstrained, ordered cell of eight atoms, and not a random alloy. The insulator was melted and quenched between the faces by the learned potential PET-MAD, with every mass set to 25 u, under restraints that keep the channel whole, its back bonds free of anions, the anions apart and the film unpolarised. Then r²SCAN relaxed it for up to about eight steps at one k-point, with the channel's inner planes held, and lined up the two sides by the potentials at their atoms. The insulator's edges are medians over 6 cells of the glass alone, which PET-MAD quenched and r²SCAN relaxed. They are from PBE0 with 1/ε∞ of exact exchange, in one snapshot of PET-MAD's zero-point and 300 K vibrations. The channel's edges are HSE06's at r²SCAN's lattice, with the valence edge raised as spin–orbit coupling raises r²SCAN's. The code is our DFT code, but for the channel's lattice and spin–orbit shift and the glass's ε∞, which are VASP's.", "check_against_measurements": {"summary": "This method failed its check, against internal photoemission from one group on 12 channels and photoemission from seven groups on silicon. Between channels, a change in the insulator's conduction edge over the channel's valence edge was 0.68 eV off (root mean square), where 0.5 was allowed and predicting no change gives 0.70. A change of insulator was 0.69 eV off for electrons, against 0.64, and 0.87 for holes, against 0.92. Without silica, both were about twice as far off as predicting no change. Against internal photoemission, the conduction edges of insulators other than silica lay 0.5 eV too low on silicon, on average, and 0.5 eV too high on germanium. Barriers for holes were 0.7 eV too high on average, and Al₂O₃'s and HfO₂'s on silicon 0.9 to 2.3 eV too high. Nine of the alloy channels weren't compared, SiGe among them. The channel's gap, which the barrier for electrons subtracts, is unchecked, as are the density, the permittivity and the bonds.", "properties": {}}, "caveats": ["The potential feels no long-range field, and it sets where the ions near the interface end up, and so the interface's dipole. Melting eight pairs again in r²SCAN moved their mean barriers by up to 0.7 eV, and the standard errors leave that out.", "A stack has a gap if r²SCAN gives it over 0.3 eV at its one k-point. The others are averaged in, and the mean is unsound if they are the majority.", "By our own rule, a cell is partly crystallised if its cations' strongest Bragg peak is over half a perfect crystal's. Glassy ones have 0.15 to 0.4 of it, and some lie between.", "The hybrid's gaps of these glasses can miss those of real films by about 2 eV either way. Silica's is 9.9 eV against a measured 8.9 (Afanas'ev and Stesmans, 2000)."], "this_stack": {"electron_barrier_ev": 3.268, "hole_barrier_ev": 0.412, "r2scan_gap_at_one_k_point_ev": 0.694}, "mean_of_all_stacks": {"electron_barrier_ev": 2.734, "hole_barrier_ev": 0.947, "percent_with_a_gap": 100.0}, "partly_crystallised": false, "strongest_bragg_peak_of_the_cations": 0.353, "mean_atom_of_the_channel_faces": {"bonds_to_insulator_anions": 1.875, "bonds_to_insulator_cations": 0.188, "bonds_along_the_face": 0.0, "share_with_under_four_bonds": 0.188}, "largest_force_left_ev_angstrom": 0.185, "quench_ps": 13.8, "structure_from_learned_potential": {"lattice_angstrom": [[12.012, 0.0, 0.0], [0.0, 12.012, 0.0], [0.0, 0.0, 33.773]], "sites_fractional": [["In", 0.0196, 0.9873, 0.4422], ["In", 0.231, 0.2701, 0.4436], ["In", 0.9772, 0.4798, 0.4492], ["In", 0.2793, 0.7475, 0.4543], ["In", 0.4642, 0.9752, 0.4445], ["In", 0.7773, 0.2743, 0.4316], ["In", 0.5422, 0.5396, 0.4473], ["In", 0.756, 0.765, 0.4367], ["P", 0.1142, 0.3882, 0.3982], ["As", 0.3644, 0.1343, 0.4048], ["P", 0.1425, 0.8601, 0.4029], ["As", 0.384, 0.6239, 0.4022], ["P", 0.6211, 0.3827, 0.4019], ["As", 0.885, 0.1153, 0.3984], ["P", 0.6143, 0.882, 0.3992], ["As", 0.8819, 0.6231, 0.4001], ["In", 0.0066, 0.2519, 0.3538], ["In", 0.2453, 0.0002, 0.3564], ["In", 0.0098, 0.7506, 0.3561], ["In", 0.2481, 0.5044, 0.3556], ["In", 0.5019, 0.2505, 0.3567], ["In", 0.7425, 0.999, 0.3547], ["In", 0.504, 0.7498, 0.3546], ["In", 0.7483, 0.5037, 0.355], ["P", 0.125, 0.125, 0.3112], ["As", 0.375, 0.375, 0.3112], ["P", 0.125, 0.625, 0.3112], ["As", 0.375, 0.875, 0.3112], ["P", 0.625, 0.125, 0.3112], ["As", 0.875, 0.375, 0.3112], ["P", 0.625, 0.625, 0.3112], ["As", 0.875, 0.875, 0.3112], ["In", 0.004, 0.0, 0.2667], ["In", 0.246, 0.25, 0.2667], ["In", 0.004, 0.5, 0.2667], ["In", 0.246, 0.75, 0.2667], ["In", 0.504, 0.0, 0.2667], ["In", 0.746, 0.25, 0.2667], ["In", 0.504, 0.5, 0.2667], ["In", 0.746, 0.75, 0.2667], ["P", 0.125, 0.375, 0.2223], ["As", 0.375, 0.125, 0.2223], ["P", 0.125, 0.875, 0.2223], ["As", 0.375, 0.625, 0.2223], ["P", 0.625, 0.375, 0.2223], ["As", 0.875, 0.125, 0.2223], ["P", 0.625, 0.875, 0.2223], ["As", 0.875, 0.625, 0.2223], ["In", 0.004, 0.25, 0.1778], ["In", 0.246, 0.0, 0.1778], ["In", 0.004, 0.75, 0.1778], ["In", 0.246, 0.5, 0.1778], ["In", 0.504, 0.25, 0.1778], ["In", 0.746, 0.0, 0.1778], ["In", 0.504, 0.75, 0.1778], ["In", 0.746, 0.5, 0.1778], ["P", 0.125, 0.125, 0.1334], ["As", 0.375, 0.375, 0.1334], ["P", 0.125, 0.625, 0.1334], ["As", 0.375, 0.875, 0.1334], ["P", 0.625, 0.125, 0.1334], ["As", 0.875, 0.375, 0.1334], ["P", 0.625, 0.625, 0.1334], ["As", 0.875, 0.875, 0.1334], ["In", 0.0048, 0.0013, 0.0908], ["In", 0.2405, 0.2543, 0.0898], ["In", 0.0005, 0.5042, 0.0903], ["In", 0.2511, 0.7453, 0.0912], ["In", 0.5078, 0.0003, 0.0893], ["In", 0.7442, 0.2507, 0.0898], ["In", 0.5088, 0.4977, 0.0893], ["In", 0.7426, 0.7537, 0.0894], ["P", 0.12, 0.3793, 0.046], ["As", 0.3742, 0.1302, 0.0447], ["P", 0.1266, 0.8724, 0.0484], ["As", 0.387, 0.6316, 0.0447], ["P", 0.6288, 0.3775, 0.0432], ["As", 0.8799, 0.1274, 0.0465], ["P", 0.6356, 0.8838, 0.0424], ["As", 0.8764, 0.6345, 0.0446], ["In", 0.9737, 0.2793, 0.0033], ["In", 0.2733, 0.9692, 0.0099], ["In", 0.0271, 0.7364, 0.0031], ["In", 0.238, 0.5162, 0.008], ["In", 0.526, 0.2291, 0.0031], ["In", 0.765, 0.0085, 0.997], ["In", 0.488, 0.7844, 0.0021], ["In", 0.7713, 0.4906, 0.0017], ["O", 0.9722, 0.2388, 0.5517], ["O", 0.3542, 0.7367, 0.7971], ["O", 0.8489, 0.004, 0.9414], ["N", 0.4393, 0.328, 0.6012], ["Hf", 0.6308, 0.123, 0.5382], ["Hf", 0.9555, 0.1292, 0.9141], ["Hf", 0.4789, 0.9137, 0.531], ["O", 0.8323, 0.4214, 0.7882], ["O", 0.9532, 0.9768, 0.6476], ["O", 0.6814, 0.6363, 0.7988], ["La", 0.4346, 0.3595, 0.7669], ["La", 0.6866, 0.9767, 0.6941], ["O", 0.8731, 0.8712, 0.4621], ["Hf", 0.9251, 0.8581, 0.9062], ["O", 0.6188, 0.4307, 0.7528], ["O", 0.3408, 0.4668, 0.5479], ["O", 0.3383, 0.594, 0.8826], ["O", 0.3286, 0.107, 0.62], ["La", 0.3665, 0.6666, 0.5553], ["La", 0.3791, 0.1807, 0.8473], ["O", 0.7579, 0.9134, 0.8055], ["O", 0.1473, 0.6356, 0.9771], ["La", 0.1701, 0.239, 0.7469], ["La", 0.1748, 0.9243, 0.5505], ["La", 0.1843, 0.7024, 0.6419], ["O", 0.5707, 0.0892, 0.6475], ["N", 0.7953, 0.7544, 0.8894], ["La", 0.9789, 0.6564, 0.5705], ["N", 0.8521, 0.2483, 0.8951], ["O", 0.3131, 0.5551, 0.6366], ["O", 0.0012, 0.228, 0.6402], ["O", 0.7733, 0.675, 0.5634], ["O", 0.4954, 0.5438, 0.5054], ["O", 0.4361, 0.4319, 0.7011], ["O", 0.3744, 0.881, 0.5763], ["Hf", 0.9438, 0.833, 0.6783], ["O", 0.5645, 0.0252, 0.4932], ["O", 0.5865, 0.6313, 0.6812], ["N", 0.363, 0.1927, 0.739], ["O", 0.0382, 0.748, 0.8781], ["O", 0.3368, 0.81, 0.8682], ["O", 0.054, 0.1968, 0.9565], ["Hf", 0.9791, 0.6138, 0.8498], ["La", 0.1501, 0.3534, 0.9208], ["La", 0.9425, 0.9025, 0.7826], ["N", 0.5727, 0.7827, 0.8617], ["O", 0.6718, 0.6472, 0.4713], ["Hf", 0.2719, 0.4147, 0.6032], ["O", 0.5493, 0.0708, 0.8795], ["La", 0.1422, 0.6788, 0.7462], ["Hf", 0.5075, 0.4162, 0.5535], ["O", 0.3079, 0.3471, 0.8838], ["N", 0.2173, 0.2656, 0.5783], ["La", 0.4171, 0.2353, 0.671], ["O", 0.1014, 0.0733, 0.587], ["O", 0.0726, 0.5721, 0.8036], ["O", 0.7782, 0.8119, 0.672], ["Hf", 0.6555, 0.6795, 0.9121], ["Hf", 0.162, 0.1853, 0.6303], ["Hf", 0.9625, 0.1129, 0.6884], ["O", 0.553, 0.8535, 0.6453], ["La", 0.9018, 0.0981, 0.5929], ["La", 0.6457, 0.45, 0.8262], ["O", 0.6106, 0.3172, 0.6742], ["N", 0.1373, 0.5076, 0.5793], ["O", 0.6565, 0.3726, 0.8961], ["N", 0.5119, 0.0526, 0.5716], ["Hf", 0.6443, 0.6235, 0.5314], ["N", 0.7948, 0.1537, 0.6676], ["O", 0.2649, 0.0247, 0.8601], ["La", 0.8286, 0.5876, 0.754], ["Hf", 0.4461, 0.0423, 0.7462], ["O", 0.552, 0.9001, 0.734], ["O", 0.3655, 0.8805, 0.9706], ["O", 0.5594, 0.7672, 0.9474], ["O", 0.6726, 0.4529, 0.5382], ["N", 0.8784, 0.3877, 0.9696], ["La", 0.8553, 0.3868, 0.5443], ["O", 0.4409, 0.5147, 0.8159], ["O", 0.2887, 0.4383, 0.9575], ["O", 0.7895, 0.1911, 0.7992], ["O", 0.2762, 0.098, 0.5298], ["N", 0.4361, 0.0119, 0.8059], ["O", 0.6066, 0.1169, 0.7446], ["O", 0.2446, 0.4433, 0.7508], ["La", 0.6754, 0.7102, 0.6258], ["La", 0.7671, 0.278, 0.7353], ["La", 0.4491, 0.4394, 0.9166], ["O", 0.9491, 0.7499, 0.7347], ["La", 0.1964, 0.6968, 0.9123], ["O", 0.2374, 0.632, 0.4994], ["O", 0.9766, 0.8505, 0.5533], ["Hf", 0.6718, 0.212, 0.6354], ["O", 0.1197, 0.8347, 0.6956], ["La", 0.6415, 0.075, 0.8124], ["O", 0.008, 0.5265, 0.5076], ["O", 0.5103, 0.2566, 0.5287], ["La", 0.9282, 0.2833, 0.8249], ["N", 0.229, 0.3371, 0.6606], ["O", 0.2966, 0.6554, 0.7093], ["O", 0.0804, 0.1986, 0.877], ["N", 0.7758, 0.0312, 0.5409], ["N", 0.1429, 0.0985, 0.6877], ["Hf", 0.8095, 0.4115, 0.9139], ["O", 0.3126, 0.8589, 0.6524], ["O", 0.4975, 0.2726, 0.9455], ["O", 0.0172, 0.8254, 0.9524], ["N", 0.9757, 0.9931, 0.8736], ["O", 0.9833, 0.7175, 0.6383], ["Hf", 0.173, 0.4856, 0.5218], ["O", 0.3031, 0.9212, 0.747], ["Hf", 0.4424, 0.6713, 0.8439], ["O", 0.6368, 0.1109, 0.9795], ["O", 0.5405, 0.5812, 0.5808], ["O", 0.8593, 0.3674, 0.4714], ["O", 0.8728, 0.4917, 0.8677], ["Hf", 0.2371, 0.9581, 0.6941], ["O", 0.7189, 0.5518, 0.9453], ["La", 0.4562, 0.7644, 0.7043], ["O", 0.2595, 0.2897, 0.8088], ["O", 0.054, 0.138, 0.7967], ["O", 0.5567, 0.7725, 0.5402], ["Hf", 0.3095, 0.8969, 0.8121], ["O", 0.8891, 0.7166, 0.8132], ["O", 0.1057, 0.5518, 0.692], ["Hf", 0.1082, 0.0543, 0.8432], ["O", 0.9613, 0.2463, 0.7259], ["O", 0.7221, 0.2315, 0.5789], ["Hf", 0.6186, 0.4739, 0.6961], ["Hf", 0.3795, 0.1862, 0.567], ["O", 0.1089, 0.5257, 0.8832], ["O", 0.8965, 0.4863, 0.6009], ["O", 0.4011, 0.0204, 0.6857], ["Hf", 0.441, 0.969, 0.626], ["N", 0.37, 0.8702, 0.4855], ["N", 0.7913, 0.4701, 0.6969], ["La", 0.9689, 0.4332, 0.6576], ["La", 0.4684, 0.9081, 0.9019], ["Hf", 0.724, 0.7695, 0.8313], ["O", 0.8973, 0.9835, 0.723], ["La", 0.6545, 0.1847, 0.9161], ["Hf", 0.1249, 0.1914, 0.5332], ["N", 0.1673, 0.3234, 0.4957], ["O", 0.539, 0.2737, 0.8224], ["O", 0.1856, 0.7473, 0.5763], ["N", 0.0366, 0.035, 0.5022], ["La", 0.2436, 0.4737, 0.8281], ["Hf", 0.8957, 0.9403, 0.5151], ["O", 0.5683, 0.5708, 0.8792], ["O", 0.1378, 0.9123, 0.8066], ["Hf", 0.2743, 0.4844, 0.6927]]}, "structure_after_r2scan": {"lattice_angstrom": [[12.012, 0.0, 0.0], [0.0, 12.012, 0.0], [0.0, 0.0, 33.773]], "sites_fractional": [["In", 0.0181, 0.9801, 0.4401], ["In", 0.2409, 0.2559, 0.4466], ["In", 0.0112, 0.4265, 0.4564], ["In", 0.2808, 0.7385, 0.4552], ["In", 0.465, 0.9676, 0.4422], ["In", 0.7752, 0.2697, 0.43], ["In", 0.5407, 0.5308, 0.4454], ["In", 0.7596, 0.751, 0.4333], ["P", 0.1265, 0.3712, 0.3955], ["As", 0.3686, 0.1283, 0.4032], ["P", 0.1421, 0.8535, 0.4015], ["As", 0.3823, 0.6183, 0.4012], ["P", 0.6233, 0.3801, 0.3992], ["As", 0.8834, 0.1113, 0.3972], ["P", 0.6166, 0.8742, 0.3981], ["As", 0.8943, 0.6067, 0.4032], ["In", 0.0036, 0.2482, 0.3535], ["In", 0.2422, 0.9965, 0.357], ["In", 0.0033, 0.7444, 0.3574], ["In", 0.2467, 0.5025, 0.3553], ["In", 0.5015, 0.2492, 0.3563], ["In", 0.7405, 0.9963, 0.3549], ["In", 0.5012, 0.7467, 0.3548], ["In", 0.7538, 0.508, 0.356], ["P", 0.125, 0.125, 0.3112], ["As", 0.375, 0.375, 0.3112], ["P", 0.125, 0.625, 0.3112], ["As", 0.375, 0.875, 0.3112], ["P", 0.625, 0.125, 0.3112], ["As", 0.875, 0.375, 0.3112], ["P", 0.625, 0.625, 0.3112], ["As", 0.875, 0.875, 0.3112], ["In", 0.004, 0.0, 0.2667], ["In", 0.246, 0.25, 0.2667], ["In", 0.004, 0.5, 0.2667], ["In", 0.246, 0.75, 0.2667], ["In", 0.504, 0.0, 0.2667], ["In", 0.746, 0.25, 0.2667], ["In", 0.504, 0.5, 0.2667], ["In", 0.746, 0.75, 0.2667], ["P", 0.125, 0.375, 0.2223], ["As", 0.375, 0.125, 0.2223], ["P", 0.125, 0.875, 0.2223], ["As", 0.375, 0.625, 0.2223], ["P", 0.625, 0.375, 0.2223], ["As", 0.875, 0.125, 0.2223], ["P", 0.625, 0.875, 0.2223], ["As", 0.875, 0.625, 0.2223], ["In", 0.004, 0.25, 0.1778], ["In", 0.246, 0.0, 0.1778], ["In", 0.004, 0.75, 0.1778], ["In", 0.246, 0.5, 0.1778], ["In", 0.504, 0.25, 0.1778], ["In", 0.746, 0.0, 0.1778], ["In", 0.504, 0.75, 0.1778], ["In", 0.746, 0.5, 0.1778], ["P", 0.125, 0.125, 0.1334], ["As", 0.375, 0.375, 0.1334], ["P", 0.125, 0.625, 0.1334], ["As", 0.375, 0.875, 0.1334], ["P", 0.625, 0.125, 0.1334], ["As", 0.875, 0.375, 0.1334], ["P", 0.625, 0.625, 0.1334], ["As", 0.875, 0.875, 0.1334], ["In", 0.005, 0.0017, 0.0906], ["In", 0.238, 0.2558, 0.0897], ["In", 0.0003, 0.5032, 0.0891], ["In", 0.2511, 0.7448, 0.0899], ["In", 0.5075, 0.9994, 0.0887], ["In", 0.7451, 0.2508, 0.0896], ["In", 0.505, 0.5014, 0.0889], ["In", 0.7439, 0.7502, 0.0888], ["P", 0.1179, 0.3773, 0.0438], ["As", 0.3682, 0.1277, 0.0465], ["P", 0.1241, 0.8722, 0.0477], ["As", 0.3827, 0.6297, 0.0419], ["P", 0.6283, 0.3798, 0.045], ["As", 0.8805, 0.1281, 0.047], ["P", 0.6324, 0.8787, 0.0425], ["As", 0.8709, 0.6264, 0.0438], ["In", 0.97, 0.2753, 0.0002], ["In", 0.2714, 0.9687, 0.0088], ["In", 0.0141, 0.7413, 0.0031], ["In", 0.2278, 0.5187, 0.0041], ["In", 0.5203, 0.2319, 0.0073], ["In", 0.7561, 0.012, 0.9998], ["In", 0.4858, 0.7847, 0.9993], ["In", 0.7643, 0.486, 0.998], ["O", 0.9657, 0.2304, 0.5491], ["O", 0.3363, 0.7134, 0.794], ["O", 0.8152, 0.0494, 0.9435], ["N", 0.4375, 0.3158, 0.5985], ["Hf", 0.628, 0.1137, 0.5355], ["Hf", 0.9457, 0.1184, 0.9136], ["Hf", 0.4771, 0.9044, 0.5279], ["O", 0.8376, 0.3995, 0.7856], ["O", 0.9527, 0.9615, 0.6441], ["O", 0.6954, 0.6181, 0.7953], ["La", 0.4388, 0.34, 0.7638], ["La", 0.6802, 0.9614, 0.6923], ["O", 0.8692, 0.8677, 0.4571], ["Hf", 0.924, 0.8263, 0.903], ["O", 0.6209, 0.4081, 0.7505], ["O", 0.3392, 0.4556, 0.5457], ["O", 0.3378, 0.5622, 0.8744], ["O", 0.3258, 0.0951, 0.6161], ["La", 0.365, 0.66, 0.5594], ["La", 0.3715, 0.1614, 0.8421], ["O", 0.7482, 0.8989, 0.802], ["O", 0.1368, 0.6463, 0.9775], ["La", 0.1675, 0.2177, 0.7446], ["La", 0.1704, 0.9142, 0.5473], ["La", 0.1755, 0.6837, 0.641], ["O", 0.5656, 0.0754, 0.6453], ["N", 0.783, 0.7452, 0.888], ["La", 0.9765, 0.6504, 0.5681], ["N", 0.855, 0.2419, 0.8895], ["O", 0.3177, 0.5454, 0.6363], ["O", 0.0007, 0.2158, 0.6377], ["O", 0.7693, 0.664, 0.5591], ["O", 0.489, 0.5339, 0.5022], ["O", 0.4355, 0.4179, 0.6994], ["O", 0.3689, 0.8716, 0.5717], ["Hf", 0.9405, 0.8218, 0.6773], ["O", 0.5637, 0.0161, 0.4901], ["O", 0.5867, 0.6126, 0.6763], ["N", 0.3579, 0.1719, 0.7398], ["O", 0.0374, 0.7137, 0.8859], ["O", 0.333, 0.7818, 0.8658], ["O", 0.0497, 0.1896, 0.9545], ["Hf", 0.9782, 0.5962, 0.8477], ["La", 0.1531, 0.3289, 0.9144], ["La", 0.9337, 0.9034, 0.7806], ["N", 0.5674, 0.7647, 0.8573], ["O", 0.6665, 0.6405, 0.4678], ["Hf", 0.2766, 0.404, 0.6034], ["O", 0.5437, 0.0627, 0.8802], ["La", 0.1498, 0.695, 0.7491], ["Hf", 0.5045, 0.4056, 0.5503], ["O", 0.318, 0.3139, 0.8849], ["N", 0.213, 0.2614, 0.5753], ["La", 0.415, 0.218, 0.6698], ["O", 0.0998, 0.0671, 0.5823], ["O", 0.0679, 0.5638, 0.7994], ["O", 0.7751, 0.7984, 0.6721], ["Hf", 0.6444, 0.6681, 0.9082], ["Hf", 0.1613, 0.1757, 0.6283], ["Hf", 0.9599, 0.0982, 0.6846], ["O", 0.5521, 0.8376, 0.6394], ["La", 0.8987, 0.0851, 0.5905], ["La", 0.6516, 0.4336, 0.8221], ["O", 0.6109, 0.303, 0.6714], ["N", 0.1435, 0.5103, 0.581], ["O", 0.6519, 0.3539, 0.895], ["N", 0.5098, 0.0413, 0.5687], ["Hf", 0.6388, 0.6144, 0.5284], ["N", 0.7932, 0.1385, 0.6631], ["O", 0.263, 0.9984, 0.8587], ["La", 0.8471, 0.5698, 0.7516], ["Hf", 0.4415, 0.0192, 0.7451], ["O", 0.5399, 0.8778, 0.7288], ["O", 0.3658, 0.8838, 0.9698], ["O", 0.5458, 0.7543, 0.9438], ["O", 0.667, 0.4428, 0.5323], ["N", 0.8677, 0.3773, 0.9672], ["La", 0.8465, 0.3779, 0.5441], ["O", 0.4423, 0.4994, 0.8083], ["O", 0.2724, 0.4688, 0.9481], ["O", 0.7915, 0.1678, 0.7952], ["O", 0.273, 0.103, 0.5226], ["N", 0.4337, 0.9861, 0.8049], ["O", 0.5983, 0.0952, 0.7434], ["O", 0.2445, 0.4156, 0.7489], ["La", 0.6867, 0.6938, 0.6248], ["La", 0.7675, 0.2619, 0.7327], ["La", 0.4529, 0.4237, 0.9127], ["O", 0.9515, 0.7436, 0.7347], ["La", 0.2084, 0.6496, 0.9112], ["O", 0.2344, 0.6293, 0.5011], ["O", 0.9723, 0.8441, 0.5489], ["Hf", 0.6678, 0.1969, 0.6324], ["O", 0.1169, 0.8222, 0.692], ["La", 0.6374, 0.0646, 0.8121], ["O", 0.0081, 0.5155, 0.5098], ["O", 0.506, 0.2461, 0.5254], ["La", 0.9336, 0.2575, 0.8204], ["N", 0.2306, 0.3225, 0.6586], ["O", 0.2898, 0.6406, 0.7092], ["O", 0.0808, 0.1738, 0.8749], ["N", 0.7717, 0.0205, 0.5381], ["N", 0.141, 0.0832, 0.6837], ["Hf", 0.8046, 0.3968, 0.9101], ["O", 0.3126, 0.8422, 0.649], ["O", 0.4952, 0.2732, 0.9503], ["O", 0.9512, 0.8359, 0.9593], ["N", 0.9684, 0.9739, 0.8769], ["O", 0.9726, 0.7043, 0.6367], ["Hf", 0.1746, 0.4827, 0.5247], ["O", 0.2902, 0.9034, 0.7454], ["Hf", 0.4395, 0.6508, 0.8384], ["O", 0.6182, 0.1047, 0.986], ["O", 0.5395, 0.568, 0.5779], ["O", 0.8614, 0.3529, 0.4706], ["O", 0.8589, 0.4882, 0.8649], ["Hf", 0.2357, 0.9435, 0.6906], ["O", 0.7049, 0.5406, 0.9429], ["La", 0.4519, 0.7419, 0.6961], ["O", 0.2318, 0.2697, 0.81], ["O", 0.0424, 0.0947, 0.7959], ["O", 0.5462, 0.7591, 0.536], ["Hf", 0.3024, 0.8752, 0.811], ["O", 0.8954, 0.7158, 0.8169], ["O", 0.1041, 0.5316, 0.6888], ["Hf", 0.1023, 0.0263, 0.8447], ["O", 0.9614, 0.2258, 0.7245], ["O", 0.7174, 0.2213, 0.5761], ["Hf", 0.6191, 0.4581, 0.6942], ["Hf", 0.3761, 0.1766, 0.564], ["O", 0.1049, 0.4949, 0.8772], ["O", 0.8923, 0.479, 0.5985], ["O", 0.3966, 0.0074, 0.6831], ["Hf", 0.4395, 0.9561, 0.6231], ["N", 0.3662, 0.8691, 0.4819], ["N", 0.7919, 0.4592, 0.6953], ["La", 0.9684, 0.4219, 0.655], ["La", 0.4588, 0.8951, 0.8963], ["Hf", 0.723, 0.7543, 0.8281], ["O", 0.8917, 0.9702, 0.7186], ["La", 0.65, 0.1689, 0.9203], ["Hf", 0.1185, 0.1857, 0.532], ["N", 0.145, 0.3247, 0.4906], ["O", 0.5364, 0.2548, 0.8194], ["O", 0.176, 0.7452, 0.5764], ["N", 0.0309, 0.03, 0.4991], ["La", 0.2373, 0.4569, 0.8199], ["Hf", 0.8904, 0.9332, 0.5111], ["O", 0.5662, 0.5536, 0.8739], ["O", 0.1304, 0.8799, 0.8072], ["Hf", 0.2696, 0.4712, 0.6928]]}, "definitions": "The barrier for holes is the channel's valence edge less the insulator's, and that for electrons is the insulator's conduction edge less the channel's. By our own rule, the glass's valence edge passes over one filled level for every 20 anions, which in oxides usually puts it 0.2 to 0.7 eV under the highest, and with nitrogen can put it further. Its conduction edge passes over up to as many empty levels that are spread over fewer than ten atoms.", "run_times": ["r²SCAN and HSE06 on the channel's crystal in our DFT code (8 atoms): 118 s on 16 vCPUs (AMD EPYC).", "melt, quench and vibrations of the glass with PET-MAD, 6 runs (98 atoms): 749 to 2,158 s each on 4 vCPUs (AMD EPYC, Intel Xeon).", "r²SCAN relaxation of the glass in our DFT code, 6 runs (98 atoms): 384 to 1,051 s each on 16 vCPUs (AMD EPYC, Intel Xeon).", "levels of the glass in our DFT code, once with HSE06 and twice with dielectric-dependent PBE0, 6 runs (98 atoms): 467 to 2,624 s each on 16 vCPUs (AMD EPYC, Intel Xeon).", "melt and quench of the insulator on the channel with PET-MAD, 10 runs (239 atoms): 798 to 1,563 s each on 16 vCPUs (AMD EPYC, Intel Xeon).", "r²SCAN relaxation of the stack in our DFT code, 10 runs (239 atoms): 393 to 799 s each on 16 vCPUs (AMD EPYC, Intel Xeon)."]}